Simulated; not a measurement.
{"formula": "ZrPd5Ga2", "space_group": "I4/mmm", "property": "relaxed structure and formation energy", "method": {"name": "r²SCAN", "program": "dft", "known_error": "On alloys and other crystals with few anions or none in our tests, it missed measured formation enthalpies by 0.05 eV per atom and volumes by 1.5% on average. Its competing phases and elements may have used any of our builds. Put on one zero, their energies agreed within 0.13 meV per atom in nine of ten, but about one magnetic run in fifty ended in another state."}, "notes": ["A learned potential took the relaxation's first steps, and DFT finished it. No distortion of lower symmetry was looked for, except any that an order of spins or orbitals brings, so the crystal may be unstable against one.", "The hull is built from a list of measured and predicted phases of these elements, in the same method. Most of those were relaxed by a learned potential and then loosely by DFT, which in a few left the potential's cell as it was.", "In our tests the cohesive energies of 22 transition metals missed by 0.4 eV per atom on average, and a compound carries its elements' errors in proportion.", "The states at the Fermi level are averaged over about 0.1 eV.", "A label such as Pd1 counts that element's sites, in the structure's order.", "The formation energy is relative to ω-Zr (lower in r²SCAN than its usual form), fcc Pd (ferromagnetic in r²SCAN, unlike the real metal; the moments lower that metal by about 10 meV per Pd atom) and α-Ga.", "Our list of phases has no other structure of this formula, so none was compared."], "structure": {"cell": {"a": 4.057, "c": 14.79}, "sites": [["Zr", "2a", 0, 0, 0], ["Pd", "2b", 0, 0, 0.5], ["Pd", "8g", 0, 0.5, 0.1356], ["Ga", "4e", 0, 0, 0.2543]], "relaxed_in": "r²SCAN", "before_relaxation": {"source": "a calculated one, made by putting other elements into a structure from the Materials Project or the Crystallography Open Database and relaxing it with the learned potential PET-OMat", "space_group": "I4/mmm", "cell": {"a": 4.103, "c": 14.867}, "sites": [["Zr", "2a", 0, 0, 0], ["Pd", "2b", 0, 0, 0.5], ["Pd", "8g", 0, 0.5, 0.1357], ["Ga", "4e", 0, 0, 0.2553]]}}, "values": {"formation_energy_eV_per_atom": -0.728, "energy_above_hull_meV_per_atom": 24, "cohesive_energy_eV_per_atom": 4.71, "band_gap_eV": 0.0, "states_at_fermi_level_per_eV_per_atom": 0.31, "unenhanced_sommerfeld_coefficient_mJ_per_K2_per_mol_of_atoms": 0.73, "density_g_per_cm3": 10.41, "volume_Å3_per_atom": 15.21, "magnetic_order": "none", "dimensions_of_bonding": 3, "is_polar": false, "nearest_neighbours_Å": {"Pd–Ga": 2.6, "Pd–Pd": 2.85, "Zr–Pd": 2.85}, "neighbours": {"Zr": "12 Pd (8 at 2.85 and 4 at 2.87 Å) [cuboctahedron]", "Pd1": "8 Pd at 2.85 Å and 4 Zr at 2.87 Å [cuboctahedron]", "Pd2": "4 Ga (2 at 2.60 and 2 at 2.68 Å), 2 Zr at 2.85 Å and 6 Pd (2 at 2.85 and 4 at 2.87 Å) [cuboctahedron]", "Ga": "8 Pd (4 at 2.60 and 4 at 2.68 Å) and 4 Ga at 2.87 Å [cuboctahedron]"}, "shortest_distances_of_other_pairs_Å": {"Zr–Ga": 3.76}, "lowest_mixture_of_other_formulas": [{"formula": "PdGa", "space_group": "P2_13", "share_of_atoms": 0.5, "formation_energy_eV_per_atom": -0.656, "structure_is_from": "the Materials Project"}, {"formula": "ZrPd3", "space_group": "P6_3/mmc", "share_of_atoms": 0.5, "formation_energy_eV_per_atom": -0.847, "structure_is_from": "the Materials Project"}], "energy_above_that_mixture_meV_per_atom": 24}, "notes_on_the_results": {"notes": ["No lower state came from starting with parallel spins."]}, "run_times": {"relaxation_and_ground_state": ["The learned potential PET-MAD, first guess at the structure, which DFT may not use (8 atoms): 10 s on 4 vCPUs (Intel Xeon).", "r²SCAN single point, 5 runs (8 atoms): from 6 s (243 k-points, light settings) to 13 s (800 k-points) on 4 vCPUs (AMD EPYC), summing to 49 s.", "r²SCAN relaxation (8 atoms, 400 k-points, 7 steps): 20 s on 4 vCPUs (AMD EPYC).", "r²SCAN single point with band energies (8 atoms, 400 k-points, bands at 172 k-points): 17 s on 4 vCPUs (AMD EPYC).", "Together these used 6.4 vCPU-minutes."]}}